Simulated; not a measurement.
{"formula": "ZrNiRu2B", "space_group": "P4/mmm", "property": "electric field gradients and quadrupole couplings", "method": {"name": "r²SCAN", "program": "our DFT code", "known_error": "In our tests on 74 crystals, none a known magnet or with a U, 83 quadrupole couplings lay typically 10% from the measured ones, but small ones can be far off, and in four salts with nearly degenerate d orbitals Fe's Mössbauer splittings were mostly 1.6 to 3 times too large."}, "notes": ["The gradients are for atoms at rest. Vzz is the tensor's principal value of largest size. A coupling is the size of eQVzz/h, for the isotope's tabulated quadrupole moment Q (Stone, IAEA, INDC(NDS)-0833, 2021).", "The gradient at Ni is less sure than the known error says. In our repeats of gradients over 0.3 × 10²¹ V/m² that passed our other checks, our DFT code's and VASP's sizes differed by over a quarter at 17 of 48 sites of Ni and 12 of 44 of Ir, against 4% of all others.", "The gradients are those of the magnetic state, whose order, uneven filling of the orbitals or slight distortion can give a site a gradient or an asymmetry that the structure's symmetry forbids. Where it makes a site's atoms differ, the largest is given. An NQR line leaves out the hyperfine field of that order, which would split it."], "caution": "Some of these results are doubtful; see the notes after them.", "values": {"sites": {"Zr": {"Vzz_1e21_V_per_m2": -2.71, "asymmetry": 0.0, "isotope": "91Zr", "quadrupole_coupling_size_MHz": 11.5, "highest_NQR_line_MHz": 3.45}, "Ni": {"Vzz_1e21_V_per_m2": 1.81, "asymmetry": 0.0, "isotope": "61Ni", "quadrupole_coupling_size_MHz": 7.1, "highest_NQR_line_MHz": 3.55}, "Ru": {"Vzz_1e21_V_per_m2": 8.86, "asymmetry": 0.73, "isotope": "101Ru", "quadrupole_coupling_size_MHz": 98.6, "highest_NQR_line_MHz": 27.3}, "B": {"Vzz_1e21_V_per_m2": 0.17, "asymmetry": 0.0, "Vzz_axis": "along c (towards a neighbouring Ni)", "isotope": "11B", "quadrupole_coupling_size_MHz": 0.162, "highest_NQR_line_MHz": 0.081}}}, "structure": {"cell": {"a": 4.136, "c": 3.844}, "sites": [["Zr", "1a", 0, 0, 0], ["Ni", "1c", 0.5, 0.5, 0], ["Ru", "2e", 0, 0.5, 0.5], ["B", "1d", 0.5, 0.5, 0.5]], "relaxed_in": "r²SCAN", "starting_structure": "a calculated one from the Alexandria database"}, "ground_state": {"method": "r²SCAN", "program": "our DFT code", "energy_above_hull_meV_per_atom": 25, "magnetic_order": "ferromagnetic"}, "notes_on_the_results": {"notes": ["By Löwdin's projections, B's p orbital along the axis of Vzz holds 0.92 electrons, and the two across it 0.92 each on average. These counts move charge from anions to cations, so they compare only between sites with like neighbours, and to about 0.03 electron. In our tests an imbalance of under 0.2 electron followed the gradient poorly.", "At Zr, Ni and Ru, a coarser mesh of k-points may change the gradient by up to a quarter, or by 0.04 × 10²¹ V/m² where it is small.", "The remaining notes are on the crystal's structure and ground state.", "DFT often gives a metal weak moments that the real one lacks, so this one's may not be real."]}, "run_times": {"this_property": ["Our DFT code, r²SCAN single point with electric field gradients (5 atoms, 5,880 k-points, spin-polarised): 37 s on 16 vCPUs (AMD EPYC).", "Our DFT code, r²SCAN single point with electric field gradients (5 atoms, 2,662 k-points, spin-polarised): 57 s on 4 vCPUs (AMD EPYC).", "Our DFT code, r²SCAN single point (5 atoms, 1,458 k-points, spin-polarised): 38 s on 4 vCPUs (AMD EPYC).", "Together these used 16 vCPU-minutes."]}}